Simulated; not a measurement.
{"formula": "Mg3HgSe4", "space_group": "Pmn2_1", "property": "point defect", "of": {"defect": "interstitial Mg"}, "method": {"name": "HSE06 supercell at one k-point, with the atoms held where r²SCAN+rVV10 left them after a search in PBEsol, and corrected for its size", "program": "VASP 6.6.1, with our DFT code for the band gap and the permittivities, and pydefect 0.10.1 for the correction", "known_error": "This sort of defect wasn't checked systematically, but donors' levels deeper than 0.1 eV were 0.3 eV from measured ones on average, and anion vacancies' 0.5 eV."}, "notes": ["Charges from +2 to 0 were calculated, in a supercell of 48 atoms whose images lie 10.1 Å apart. There, at one mean-value k-point, away from Γ, VASP relaxed seven defect structures with PBEsol, and then, with r²SCAN+rVV10, the best at each charge that the defect held. A relaxation stops, often at its first step in the second functional, once it is predicted to gain under 4 meV more in the first or 8 meV in the second, and that gain is counted. One that runs out of steps may have up to 50 meV left. The size correction (after Kumagai and Oba) uses a static permittivity of 8.5 to 9.2 by axis.", "The remaining notes are on the crystal's structure and ground state.", "The gap in r²SCAN+rVV10 is typically 20 to 30% too narrow, by our tests."], "caution": "Some of these results are doubtful; see the notes after them.", "structure": {"cell": {"a": 8.466, "b": 7.33, "c": 6.896}, "sites": [["Mg", "2a", 0, 0.1674, 0], ["Mg", "4b", 0.2496, 0.3337, 0.4996], ["Hg", "2a", 0, 0.833, 0.5028], ["Se", "2a", 0, 0.1767, 0.372], ["Se", "2a", 0, 0.8342, 0.8905], ["Se", "4b", 0.2425, 0.3378, 0.8718]], "relaxed_in": "r²SCAN+rVV10", "starting_structure": "a calculated one from the Alexandria database"}, "values": {"host_band_gap_eV": 2.57, "stable_charges": [2, 0], "further_charges_may_be_stable": true, "transition_levels": [{"charges": "+2/0", "above_valence_band_eV": 1.47, "below_conduction_band_eV": 1.1}]}, "ground_state": {"method": "r²SCAN+rVV10", "program": "our DFT code", "energy_above_hull_meV_per_atom": 30, "magnetic_order": "none"}, "notes_on_the_results": {"notes": ["VASP then ran HSE06 on three of the defect's structures and on the perfect cell, with the atoms held. Those are the states that were stable in r²SCAN or might become so, and the hybrid hasn't tested any other charge. The valence-band top is the perfect cell's highest level, moved by r²SCAN's step from its k-point to the true top, and the gap of 2.6 eV is HSE06's by our DFT code. These values leave out spin–orbit coupling, which narrows the ground state's gap by 0.10 eV.", "As the Fermi level rises through the gap, the defect's charge goes from +2 to 0. (+2/0) lies 1.47 eV above the valence-band top and 1.10 eV below the conduction-band bottom. It takes more than one electron at once, but there the charge +1 lies 0.00 eV higher, so near that a negative U isn't shown. No negative state was found to be stable in the gap.", "Counting from the valence-band top, the study from r²SCAN+rVV10's energies, in the same gap, has (+2/+1) at 1.25 eV; (+1/0) at 1.37 eV.", "At a charge of +2, it has 6 Se at 2.68 to 2.99 Å and 3 Mg at 3.02 to 3.06 Å. At a charge of 0, it has 4 Se at 2.56 to 2.71 Å and 1 Hg at 2.81 Å, and one Hg atom has moved 2.7 Å away from it.", "No run was made at a negative charge, since the search stops where PBEsol shows no level of the defect's own for more electrons, so such a state isn't ruled out.", "Only its likeliest places were calculated, so a lower one may have been missed. At a charge of 0 it has pushed one Hg so far that it may have taken that atom's site, and left that atom as the interstitial. The two may then cost less apart. Only the nearest neighbours are listed, so longer bonds may be left out.", "HSE06 often makes so wide a gap too narrow, by a few tenths of an eV or, in the widest, by over 2 eV, so levels may lie further from one edge or both than is given, and one just inside the true gap may be missed."]}, "run_times": {"this_property": ["Our DFT code, r²SCAN single point, 2 runs (16 atoms): 12 s (24 k-points) and 42 s (96 k-points) on 4 vCPUs (AMD EPYC).", "Our DFT code, r²SCAN single point with band energies (16 atoms, 24 k-points, bands at 54 k-points): 20 s on 16 vCPUs (AMD EPYC).", "Our DFT code, r²SCAN single point with band energies, 2 runs (16 atoms): 24 s (24 k-points, bands at 9 k-points) and 34 s (54 k-points, bands at 4 k-points) on 4 vCPUs (AMD EPYC).", "Our DFT code, HSE06 single point with band energies (16 atoms, 36 k-points, bands at 1 k-point): 3.1 min on 16 vCPUs (AMD EPYC).", "Our DFT code, r²SCAN DFPT Γ-point phonons, permittivity and Born charges with their ground state (16 atoms, 36 k-points, further k-points of its own for the field's response): 2.1 min on 16 vCPUs (AMD EPYC).", "pydefect, finite-size charge corrections, 9 runs: 2 to 3 s each on 4 vCPUs (AMD EPYC), summing to 26 s.", "Its runs, timed or not, include those on the perfect crystal, and the semilocal search for the defect's structures."]}}